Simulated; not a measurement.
{"formula": "Sn2SBrCl", "space_group": "P2/c", "property": "effective masses", "method": {"name": "r²SCAN+rVV10 without spin–orbit coupling or phonons, as the bare bands' conductivity masses, averaged over each edge's carriers at 300 K", "program": "The DFT code and BoltzTraP2 26.3.1", "known_error": "In our tests against HSE06 with spin–orbit coupling, r²SCAN's mean masses were 8% off for the electrons of 12 semiconductors and 13% off for the holes of nine, which were mostly too light."}, "notes": ["A carrier's mass is the harmonic mean over directions.", "The distance to the next band is the least at one k-point, among the states within 0.1 eV of the edge.", "Spin–orbit coupling on its heavy atoms can change the masses markedly.", "Coordinates of k are in the reciprocal axes of the conventional cell."], "caution": "The crystal's structure or ground state is in some doubt; see the notes after the results.", "values": {"electron_mass_mₑ": 0.35, "electron_masses_by_direction_mₑ": {"at 3° from [101]": 0.24, "along b": 0.38, "at 6° from [10−1]": 0.57}, "electron_density_of_states_mass_mₑ": 0.36, "effective_density_of_conduction_states_at_300_K_per_cm3": 5.4e+18, "conduction_bottom_at": "zone-boundary point k = (0, 0.5, 0)", "distance_to_the_next_conduction_band_eV": 0.69, "hole_mass_mₑ": 0.31, "hole_masses_by_direction_mₑ": {"normal to the bc plane": 0.16, "along b": 0.47, "along c": 0.9}, "hole_density_of_states_mass_mₑ": 0.39, "effective_density_of_valence_states_at_300_K_per_cm3": 6e+18, "valence_top_at": "Γ", "distance_to_the_next_valence_band_eV": 1.25}, "structure": {"cell": {"a": 7.111, "b": 6.646, "c": 6.806, "beta": 111.56}, "sites": [["Sn", "4g", 0.2439, 0.3104, 0.0774], ["S", "2e", 0, 0.4893, 0.25], ["Br", "2f", 0.5, 0.7019, 0.25], ["Cl", "2a", 0, 0, 0]], "relaxed_in": "r²SCAN+rVV10", "starting_structure": "a calculated one from the Alexandria database"}, "ground_state": {"method": "r²SCAN+rVV10", "program": "dft", "energy_above_hull_meV_per_atom": 78, "magnetic_order": "none"}, "notes_on_the_results": {"notes": ["The remaining notes are on the crystal's structure and ground state.", "At its size, the gap in r²SCAN+rVV10 is typically 20 to 40% too narrow, by our tests, and can be under half the real one."]}, "run_times": {"this_property": ["r²SCAN+rVV10 single point with band energies, 6 runs (10 atoms, 36 k-points): from 9 s (bands at 60 k-points) to 17 s (bands at 320 k-points) on 16 vCPUs (Intel Xeon), summing to 73 s.", "BoltzTraP2, band interpolation and Boltzmann transport (10 atoms, 2 bands, 785 irreducible k-points): 22 s on 4 vCPUs (AMD EPYC).", "Together these used 21 vCPU-minutes."]}}